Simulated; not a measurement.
{"formula": "Hf2Cu2Sn", "space_group": "P4/mbm", "property": "Bader charges", "method": {"name": "r²SCAN, with Bader's analysis of the density", "program": "our DFT code", "known_error": "In our tests on over 100 crystals, our DFT code's and VASP's mean charges of an element differed by 0.01 e in the median, and by about 0.3 e at most, in perchlorates, where our DFT code's match a calculation with all the electrons."}, "notes": ["A Bader charge is not an oxidation state: in a salt it's usually smaller, and in an alloy it also counts how the atoms share the space.", "Our own script averages the atoms' charges, and gives any maximum of the density on a bond between two like atoms of a non-metal or metalloid to those atoms.", "Electrons between the atoms, as in an electride, count as an atom's unless the density has a maximum there.", "The values leave out spin–orbit coupling."], "values": {"mean_charges_e": {"Hf": 1.48, "Cu": -1.14, "Sn": -0.67}, "mean_basin_volumes_Å3": {"Hf": 15.2, "Cu": 16.7, "Sn": 23.9}}, "structure": {"cell": {"a": 6.652, "c": 3.969}, "sites": [["Hf", "4g", 0.165, 0.665, 0], ["Cu", "4h", 0.3734, 0.8734, 0.5], ["Sn", "2b", 0, 0, 0.5]], "relaxed_in": "r²SCAN", "starting_structure": "a calculated one from the Alexandria database"}, "ground_state": {"method": "r²SCAN", "program": "our DFT code", "energy_above_hull_meV_per_atom": 0, "magnetic_order": "none"}, "run_times": {"this_property": ["Our DFT code, r²SCAN single point with Bader charges (10 atoms, 504 k-points): 41 s on 4 vCPUs (AMD EPYC)."]}}